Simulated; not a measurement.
{"material": "amorphous As₅₀Se₅₀", "family": "infrared chalcogenide glasses", "design": {"base": "As", "second": "Se", "second_percent": 50, "third": null, "third_percent": 0, "fourth": null, "fourth_percent": 0}, "nominal_atomic_percent": {"As": 50.0, "Se": 50.0}, "method": "One cell of this glass, which learned potentials quenched from the melt and DFT then relaxed. One cell's values scatter about the glass's. The melts were cooled under a load, which was chosen to bring six trial glasses near their measured densities. So fast a quench leaves more disorder than a real glass has, and the composition may really crystallise or unmix. VASP then calculated the cells in r²SCAN+rVV10 at one k-point, without spin. A cell counts as relaxed if no force is over 0.15 eV/Å. A learned potential proposes how the ions follow a strain or a field, and directions in which it slides are pinned. That can leave one cell's modulus a fifth too high. The moduli are Voigt's averages, an upper bound. Neighbours are counted within 0.4 Å of the sum of their covalent radii but not across four-membered rings, and their means are over the atoms. The mean bond length averages each kind of bond's median. The formation energy is from the elements' crystals and molecules, whose runs had their own cutoff and k-meshes, with no correction. The electrons' responses are plain r²SCAN's. The spectrum is of independent electrons on a finer mesh, with the empty bands raised by HSE06's shift. Tauc's line is fitted where α is 100,000 to 400,000 per cm. The index is at 1550 nm, from that spectrum alone. The index leaves out the defects' absorption, below the Tauc gap or under 0.25 eV in r²SCAN. A nearly gapless cell's index can be a fifth from the others'.", "check_against_measurements": {"summary": "Against measurements on chalcogenide films and glasses, this method's mean error, and its root-mean-square error in a change, were: density 3% low and 4% (32 cases, and 1 with no value); Young's modulus 14% low and 20% (32 cases); index 7% high and 11% (18 cases); dielectric constant κ 4% high and 24% (8 cases, and 2 with no value); Tauc gap 22% low and 29% (27 cases). Over amorphous materials of all sorts, they were 1% high and 2% for 50 bond lengths, and 1% high and 13% for 53 coordination numbers. Between like materials the Tauc gap did no better than predicting no change. There were too few cases to judge dielectric constant κ. No formation energy or thermal conductivity was compared.", "properties": {"density": {"bar": "met", "least_change_taken_as_resolved": "10%"}, "Young's modulus": {"bar": "missed, with an error in a change of 20%, against a bar of 13% and 44% for predicting no change", "least_change_taken_as_resolved": "22%"}, "refractive index": {"bar": "missed, with an error in a change of 11%, against a bar of 3.5% and 22% for predicting no change", "least_change_taken_as_resolved": "13%"}, "mean bond length": {"bar": "missed, with an error in a change of 2.7% among films, against a bar of 2% and 22% for predicting no change", "least_change_taken_as_resolved": "4%"}, "mean coordination number": {"bar": "missed, with an error in a change of 13% (15% among films), against a bar of 10% and 69% for predicting no change", "least_change_taken_as_resolved": "17%"}}, "failed": {"Tauc gap, between like materials": "an error in a change of 29%, against a bar of 9% and 24% for predicting no change"}}, "atoms_in_the_cell": {"As": 50, "Se": 50}, "density_g_per_cm3": 4.403, "youngs_modulus_gpa": 15.838, "mean_coordination": 2.5, "mean_bond_length_angstrom": 2.442, "formation_energy_ev_per_atom": -0.007, "bulk_modulus_gpa": 13.769, "shear_modulus_gpa": 6.053, "failures": [], "structure_from_the_learned_potential": {"cubic_cell_side_angstrom": 14.316, "positions_angstrom": {"As": [[3.709, 12.45, 4.333], [3.533, 5.803, 1.729], [6.069, 10.838, 10.221], [0.442, 8.758, 8.781], [10.291, 12.92, 14.165], [10.09, 3.489, 2.861], [13.063, 11.529, 9.798], [3.487, 4.707, 6.451], [11.131, 14.047, 3.692], [5.358, 12.847, 8.983], [7.163, 8.719, 12.371], [1.608, 3.767, 9.414], [11.018, 9.809, 4.481], [1.005, 12.065, 2.377], [10.246, 7.738, 7.192], [2.202, 7.577, 0.546], [3.672, 2.367, 14.161], [6.34, 10.57, 6.495], [2.874, 0.703, 8.77], [11.165, 4.237, 12.088], [6.75, 2.475, 12.898], [7.042, 2.134, 4.162], [10.001, 13.028, 10.658], [10.819, 2.512, 5.067], [1.143, 1.522, 10.305], [4.632, 1.932, 4.791], [4.181, 11.214, 7.548], [0.717, 9.849, 12.368], [8.901, 5.333, 3.997], [4.017, 9.192, 0.102], [12.975, 7.043, 0.085], [13.634, 4.593, 9.774], [5.682, 6.52, 9.076], [5.675, 4.487, 11.897], [7.679, 13.458, 11.439], [11.964, 9.52, 6.78], [3.225, 7.164, 3.806], [10.903, 7.411, 1.497], [13.754, 0.421, 8.857], [9.628, 4.431, 6.224], [9.763, 13.286, 6.9], [10.676, 1.93, 9.34], [12.09, 12.007, 2.613], [4.849, 0.229, 1.956], [12.304, 4.619, 2.822], [0.703, 4.13, 0.211], [5.163, 8.388, 6.231], [12.055, 6.665, 12.095], [7.608, 9.006, 0.531], [8.924, 5.814, 14.011]], "Se": [[12.02, 13.218, 6.465], [10.476, 0.474, 1.408], [2.578, 10.917, 13.552], [6.299, 4.226, 9.583], [1.362, 3.704, 7.01], [12.679, 9.172, 9.99], [5.096, 2.948, 6.943], [13.176, 3.056, 11.56], [1.597, 4.559, 2.443], [10.122, 10.841, 11.385], [11.116, 14.3, 12.404], [4.17, 9.615, 9.361], [2.016, 13.943, 3.517], [9.006, 13.327, 4.568], [10.158, 4.272, 9.839], [4.843, 7.977, 12.496], [1.664, 8.6, 2.643], [7.87, 13.115, 13.768], [12.621, 2.323, 7.883], [3.428, 13.273, 10.314], [14.097, 12.009, 11.968], [6.736, 6.665, 6.909], [8.471, 3.489, 14.24], [13.914, 8.167, 6.573], [13.082, 3.174, 4.586], [13.626, 13.4, 1.326], [13.813, 11.484, 4.197], [7.727, 1.531, 10.939], [14.315, 6.344, 11.36], [10.01, 9.296, 0.262], [1.142, 14.229, 7.252], [3.409, 6.193, 8.349], [9.039, 1.352, 7.683], [7.672, 10.322, 8.495], [0.736, 11.118, 8.433], [7.113, 1.012, 2.006], [3.613, 3.148, 11.884], [4.323, 0.051, 13.936], [5.071, 12.192, 2.35], [1.364, 1.816, 14.306], [9.045, 8.687, 5.307], [4.948, 14.018, 5.68], [13.427, 9.424, 14.188], [11.5, 5.91, 6.249], [12.768, 3.442, 0.765], [5.328, 8.365, 3.817], [7.246, 6.745, 1.141], [12.331, 8.23, 3.255], [6.687, 4.455, 3.625], [8.215, 6.633, 11.84]]}}, "structure_relaxed_by_dft": {"cubic_cell_side_angstrom": 14.263, "positions_angstrom": {"As": [[2.588, 12.749, 4.596], [3.526, 5.779, 1.847], [6.109, 10.785, 10.268], [0.653, 8.696, 8.44], [10.968, 12.091, 13.239], [10.176, 3.229, 3.036], [13.251, 11.505, 9.537], [3.6, 4.766, 6.551], [10.832, 14.129, 3.978], [5.537, 12.856, 9.018], [7.262, 8.564, 12.375], [1.594, 3.785, 9.444], [11.048, 9.769, 4.305], [0.718, 13.119, 1.796], [10.307, 7.713, 7.082], [2.241, 7.512, 0.561], [3.668, 2.2, 13.988], [6.584, 10.497, 6.542], [2.934, 0.785, 8.825], [11.049, 4.323, 12.016], [6.724, 2.465, 13.063], [6.819, 1.813, 4.249], [9.846, 13.029, 10.355], [10.992, 2.385, 5.254], [1.131, 1.527, 10.33], [4.433, 1.953, 4.938], [4.411, 11.259, 7.485], [0.893, 9.708, 12.205], [8.717, 5.06, 4.036], [4.071, 9.096, 0.09], [13.001, 7.0, 14.216], [13.56, 4.622, 9.708], [5.834, 6.479, 9.136], [5.656, 4.42, 11.916], [7.748, 13.381, 11.752], [12.049, 9.498, 6.604], [3.171, 7.214, 3.867], [11.024, 7.315, 1.489], [13.697, 0.449, 8.856], [9.559, 4.353, 6.254], [9.731, 13.163, 7.082], [10.676, 1.983, 9.259], [11.695, 12.451, 2.255], [4.263, 0.176, 2.049], [12.317, 4.53, 2.84], [0.751, 4.121, 0.198], [5.269, 8.366, 6.298], [11.976, 6.727, 11.965], [7.566, 8.934, 0.614], [8.943, 5.702, 14.17]], "Se": [[11.957, 13.126, 6.477], [9.849, 0.993, 2.021], [2.652, 10.823, 13.481], [6.375, 4.153, 9.641], [1.423, 3.808, 7.028], [12.931, 9.12, 9.781], [5.151, 2.936, 7.025], [13.032, 3.099, 11.526], [1.521, 4.538, 2.472], [10.313, 10.838, 11.256], [11.398, 14.043, 11.885], [4.223, 9.657, 9.322], [1.292, 0.296, 3.683], [8.819, 13.142, 4.82], [10.081, 4.291, 9.725], [4.892, 7.95, 12.381], [1.762, 8.724, 2.592], [8.674, 12.782, 13.879], [12.647, 2.395, 7.842], [3.538, 13.244, 10.284], [0.071, 11.908, 11.726], [6.838, 6.609, 6.933], [8.47, 3.391, 0.195], [13.958, 8.084, 6.283], [13.21, 3.06, 4.504], [12.897, 14.253, 1.189], [13.715, 11.484, 3.089], [7.985, 1.499, 11.292], [0.003, 6.373, 11.263], [9.971, 9.288, 0.535], [1.187, 14.255, 7.293], [3.534, 6.209, 8.481], [9.017, 1.353, 7.626], [7.765, 10.119, 8.622], [0.865, 11.075, 8.059], [6.643, 0.514, 2.214], [3.765, 2.854, 11.68], [4.163, 14.104, 13.925], [3.883, 12.139, 2.63], [1.307, 1.781, 14.187], [9.105, 8.583, 5.162], [4.248, 13.981, 5.872], [13.438, 9.385, 13.942], [11.44, 5.841, 6.079], [12.694, 3.573, 0.641], [5.361, 8.261, 3.894], [7.213, 6.693, 1.272], [12.475, 8.197, 3.191], [6.565, 4.122, 3.542], [8.219, 6.405, 11.95]]}}, "run_times": ["melt and quench on a learned NEP in LAMMPS, and an anneal on PET-MAD-S 1.6, 6 runs (100 atoms): 823 to 1,149 s each on 4 vCPUs (AMD EPYC, Intel Xeon).", "r²SCAN+rVV10 relaxation in VASP, 6 runs (100 atoms): 485 to 2,136 s each on 16 vCPUs (AMD EPYC, Intel Xeon).", "r²SCAN response to a field in VASP, with no result, 2 runs: 115 to 6,590 s each on 16 vCPUs (AMD EPYC).", "r²SCAN+rVV10 elastic constants in VASP, 6 runs (100 atoms): 748 to 1,583 s each on 16 vCPUs (AMD EPYC, Intel Xeon).", "HSE06 levels in VASP, 4 runs (100 atoms): 157 to 289 s each on 16 vCPUs (AMD EPYC, Intel Xeon).", "r²SCAN optical spectrum in VASP, 4 runs (100 atoms): 380 to 680 s each on 16 vCPUs (AMD EPYC, Intel Xeon).", "r²SCAN response to a field in VASP, 2 runs (100 atoms): 2,269 to 2,383 s each on 16 vCPUs (AMD EPYC).", "r²SCAN+rVV10 force constants in VASP, 2 runs (100 atoms): 287 to 697 s each on 16 vCPUs (AMD EPYC)."]}